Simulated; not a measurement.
{"formula": "Rb3TeF", "space_group": "Pm-3m", "property": "band gap", "method": {"name": "HSE06, without phonons or spin–orbit coupling, but for the values that name the coupling", "program": "dft", "known_error": "In our tests on 150 semiconductors to which it gave 1 to 4 eV, HSE06 missed the measured gap by 0.3 eV on average, and was up to about 1 eV too narrow in ionic ones."}, "notes": ["The change that spin–orbit coupling makes to the gap is from HSE06 made self-consistent with it.", "In our tests on 16 gaps under 4 eV, HSE06 with the coupling was 0.2 eV narrower than measured on average, and it can be 1 eV narrower in an ionic crystal."], "values": {"band_gap_eV": 3.15, "gap_type": "direct", "valence_top_at": "Γ", "conduction_bottom_at": "Γ", "least_direct_gap_eV": 3.15, "band_gap_with_spin_orbit_eV": 2.91, "least_direct_gap_with_spin_orbit_eV": 2.91}, "structure": {"cell": {"a": 5.469}, "sites": [["Rb", "3c", 0, 0.5, 0.5], ["Te", "1a", 0, 0, 0], ["F", "1b", 0.5, 0.5, 0.5]], "relaxed_in": "r²SCAN+rVV10", "starting_structure": "a calculated one from the Alexandria database"}, "ground_state": {"method": "r²SCAN+rVV10", "program": "dft", "energy_above_hull_meV_per_atom": 0, "band_gap_eV": 2.85, "band_gap_with_spin_orbit_eV": 2.63, "magnetic_order": "none"}, "run_times": {"this_property": ["HSE06 single point with band energies (5 atoms, 54 k-points, bands at 2 k-points): 7 s on 16 vCPUs (AMD EPYC).", "HSE06 single point (5 atoms, 3×3×3 k-mesh): 6 s on 16 vCPUs (Intel Xeon).", "HSE06+SOC single point (5 atoms, 3×3×3 k-mesh): 9 s on 16 vCPUs (AMD EPYC).", "Together these used 5.9 vCPU-minutes."]}}